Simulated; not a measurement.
{"formula": "Ca2Al2Sn2O9", "space_group": "Pbcn", "property": "effective masses", "method": {"name": "r²SCAN without spin–orbit coupling or phonons, as the bare bands' conductivity masses, averaged over each edge's carriers at 300 K", "program": "The DFT code and BoltzTraP2 26.3.1", "known_error": "We have no test on bands as narrow as its holes', whose masses depend strongly on the functional, and whose real carriers often hop as small polarons, while in our tests the electrons' masses of 12 semiconductors were 8% off HSE06's."}, "notes": ["A carrier's mass is the harmonic mean over directions.", "The distance to the next band is the least at one k-point, among the states within 0.1 eV of the edge.", "The remaining notes are on the crystal's structure and ground state.", "The gap in r²SCAN is typically 20 to 30% too narrow, by our tests."], "structure": {"cell": {"a": 8.995, "b": 5.5, "c": 14.914}, "sites": [["Ca", "8d", 0.0669, 0.1376, 0.1459], ["Al", "8d", 0.1568, 0.3093, 0.5286], ["Sn", "8d", 0.1554, 0.3661, 0.834], ["O", "4c", 0, 0.4732, 0.25], ["O", "8d", 0.0146, 0.2279, 0.9259], ["O", "8d", 0.1618, 0.3089, 0.4095], ["O", "8d", 0.1674, 0.0353, 0.7723], ["O", "8d", 0.2271, 0.4199, 0.0717]], "relaxed_in": "r²SCAN", "starting_structure": "a measured one from the Crystallography Open Database"}, "values": {"electron_mass_mₑ": 0.41, "electron_masses_by_direction_mₑ": {"along a": 0.39, "along b": 0.39, "along c": 0.45}, "electron_density_of_states_mass_mₑ": 0.4, "effective_density_of_conduction_states_at_300_K_per_cm3": 6.4e+18, "conduction_bottom_at": "Γ", "distance_to_the_next_conduction_band_eV": 0.58, "hole_mass_mₑ": 5.9, "hole_masses_by_direction_mₑ": {"along a": 3.8, "along b": 6.0, "along c": 13}, "hole_density_of_states_mass_mₑ": 7.3, "effective_density_of_valence_states_at_300_K_per_cm3": 4.9e+20, "valence_top_at": "Γ", "distance_to_the_next_valence_band_eV": 0.0}, "ground_state": {"method": "r²SCAN", "program": "dft", "energy_above_hull_meV_per_atom": 0, "magnetic_order": "none"}, "run_times": {"this_property": ["r²SCAN single point with band energies, 6 runs (60 atoms, 12 k-points): from 34 s (bands at 22 k-points) to 5.7 min (bands at 320 k-points) on 16 vCPUs, summing to 16 min.", "r²SCAN single point with band energies (60 atoms, 12 k-points, bands at 1 k-point): 34 s on 4 vCPUs (AMD EPYC).", "BoltzTraP2, band interpolation and Boltzmann transport (60 atoms, 19 bands, 324 irreducible k-points): 10 s on 4 vCPUs (AMD EPYC).", "Together these used 4.3 vCPU-hours."]}}